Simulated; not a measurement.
{"formula": "Sc4Ti3O12", "space_group": "P-1", "property": "infrared spectrum", "method": {"name": "r²SCAN, from the harmonic vibrations at Γ and the Born charges", "program": "dft", "known_error": "In our tests of r²SCAN on 200 measured infrared and Raman lines of 41 crystals, half of the frequencies were within 1.6% and nine in ten within 7%, soft ones worst, but no intensity was compared with a measurement."}, "notes": ["By symmetry, the optical modes are 57Ag, seen in Raman spectra alone; and 54Au, seen in infrared spectra alone.", "Only a few kinds of bond are examined in naming a mode's motion, so it may also stretch others.", "The lines are at their harmonic, transverse frequencies. Stability away from Γ wasn't calculated. Intensities are areas, averaged over directions and for a mole of the formula as it's written. A relative one has the largest as 100, and is null where symmetry forbids the line. Only the main shares of the kinetic energy are given.", "The remaining notes are on the crystal's structure and ground state.", "In a wide-gap oxide of Ti, V, Nb, Ta, Mo or W, the gap in r²SCAN is typically 0 to 15% below the measured edge of absorption, by our tests."], "caution": "Some of these results are doubtful; see the notes after them.", "structure": {"cell": {"a": 5.874, "b": 6.027, "c": 12.067, "alpha": 99.55, "beta": 99.97, "gamma": 98.63}, "sites": [["Sc", "2i", 0.1133, 0.1363, 0.407], ["Sc", "2i", 0.1988, 0.3867, 0.683], ["Sc", "2i", 0.198, 0.3831, 0.1837], ["Sc", "2i", 0.3672, 0.6934, 0.9474], ["Ti", "2i", 0.1043, 0.1551, 0.9134], ["Ti", "2i", 0.3445, 0.6606, 0.4441], ["Ti", "2i", 0.492, 0.9877, 0.7395], ["O", "2i", 0.0694, 0.8259, 0.9634], ["O", "2i", 0.0828, 0.4086, 0.8403], ["O", "2i", 0.0824, 0.4205, 0.3406], ["O", "2i", 0.096, 0.8165, 0.4595], ["O", "2i", 0.1727, 0.0262, 0.2018], ["O", "2i", 0.1929, 0.0469, 0.6945], ["O", "2i", 0.3149, 0.4255, 0.0393], ["O", "2i", 0.3227, 0.4254, 0.5363], ["O", "2i", 0.4122, 0.0883, 0.9048], ["O", "2i", 0.4119, 0.6924, 0.2939], ["O", "2i", 0.4292, 0.6889, 0.7777], ["O", "2i", 0.4713, 0.1255, 0.4103]], "relaxed_in": "r²SCAN", "starting_structure": "a calculated one from the Materials Project"}, "values": {"infrared_active_lines": 54, "strongest_line_cm-1": 303, "its_intensity_km_per_mol": 1878, "total_intensity_km_per_mol": 27105, "highest_polar_longitudinal_frequency_cm-1": 809, "lines": [{"frequency_cm-1": 103, "symmetry": "Au", "relative_intensity": 7, "raman_active": false, "kinetic_energy": "Sc 38%, O 35%, Ti 27%"}, {"frequency_cm-1": 111, "symmetry": "Ag", "relative_intensity": null, "raman_active": true, "kinetic_energy": "O 36%, Sc 35%, Ti 28%"}, {"frequency_cm-1": 123, "symmetry": "Ag", "relative_intensity": null, "raman_active": true, "kinetic_energy": "Sc 49%, Ti 30%, O 22%"}, {"frequency_cm-1": 125, "symmetry": "Au", "relative_intensity": 4, "raman_active": false, "kinetic_energy": "Sc 51%, Ti 27%, O 22%"}, {"frequency_cm-1": 134, "symmetry": "Au", "relative_intensity": 4, "raman_active": false, "kinetic_energy": "Sc 47%, O 36%, Ti 16%"}, {"frequency_cm-1": 143, "symmetry": "Ag", "relative_intensity": null, "raman_active": true, "kinetic_energy": "Sc 59%, O 23%, Ti 18%"}, {"frequency_cm-1": 147, "symmetry": "Au", "relative_intensity": 21, "raman_active": false, "kinetic_energy": "O 61%, Ti 20%, Sc 19%"}, {"frequency_cm-1": 150, "symmetry": "Ag", "relative_intensity": null, "raman_active": true, "kinetic_energy": "Ti 42%, Sc 38%, O 19%"}, {"frequency_cm-1": 165, "symmetry": "Ag", "relative_intensity": null, "raman_active": true, "kinetic_energy": "Ti 42%, Sc 34%, O 24%"}, {"frequency_cm-1": 166, "symmetry": "Au", "relative_intensity": 7, "raman_active": false, "kinetic_energy": "Sc 39%, Ti 34%, O 28%"}, {"frequency_cm-1": 170, "symmetry": "Ag", "relative_intensity": null, "raman_active": true, "kinetic_energy": "Sc 67%, O 19%"}, {"frequency_cm-1": 171, "symmetry": "Au", "relative_intensity": 26, "raman_active": false, "kinetic_energy": "Sc 56%, Ti 27%, O 17%"}, {"frequency_cm-1": 174, "symmetry": "Ag", "relative_intensity": null, "raman_active": true, "kinetic_energy": "Ti 46%, Sc 30%, O 23%"}, {"frequency_cm-1": 190, "symmetry": "Au", "relative_intensity": 3, "raman_active": false, "kinetic_energy": "O 53%, Ti 23%, Sc 23%"}, {"frequency_cm-1": 191, "symmetry": "Ag", "relative_intensity": null, "raman_active": true, "kinetic_energy": "Sc 42%, Ti 34%, O 24%"}, {"frequency_cm-1": 201, "symmetry": "Ag", "relative_intensity": null, "raman_active": true, "kinetic_energy": "Sc 57%, O 23%, Ti 20%"}, {"frequency_cm-1": 201, "symmetry": "Au", "relative_intensity": 18, "raman_active": false, "kinetic_energy": "Sc 51%, Ti 27%, O 22%"}, {"frequency_cm-1": 203, "symmetry": "Ag", "relative_intensity": null, "raman_active": true, "kinetic_energy": "Sc 48%, O 36%, Ti 16%"}, {"frequency_cm-1": 209, "symmetry": "Ag", "relative_intensity": null, "raman_active": true, "kinetic_energy": "Sc 44%, Ti 37%, O 18%"}, {"frequency_cm-1": 211, "symmetry": "Au", "relative_intensity": 26, "raman_active": false, "kinetic_energy": "O 49%, Sc 26%, Ti 25%"}, {"frequency_cm-1": 214, "symmetry": "Au", "relative_intensity": 40, "raman_active": false, "kinetic_energy": "Sc 36%, O 33%, Ti 31%"}, {"frequency_cm-1": 231, "symmetry": "Au", "relative_intensity": 3, "raman_active": false, "kinetic_energy": "Sc 45%, O 44%"}, {"frequency_cm-1": 236, "symmetry": "Ag", "relative_intensity": null, "raman_active": true, "kinetic_energy": "O 55%, Ti 25%, Sc 20%"}, {"frequency_cm-1": 236, "symmetry": "Au", "relative_intensity": 55, "raman_active": false, "kinetic_energy": "Sc 46%, O 30%, Ti 24%"}, {"frequency_cm-1": 240, "symmetry": "Ag", "relative_intensity": null, "raman_active": true, "kinetic_energy": "O 49%, Ti 26%, Sc 25%"}, {"frequency_cm-1": 243, "symmetry": "Au", "relative_intensity": 26, "raman_active": false, "kinetic_energy": "Ti 37%, O 34%, Sc 29%"}, {"frequency_cm-1": 248, "symmetry": "Ag", "relative_intensity": null, "raman_active": true, "kinetic_energy": "Sc 40%, O 39%, Ti 21%"}, {"frequency_cm-1": 255, "symmetry": "Ag", "relative_intensity": null, "raman_active": true, "kinetic_energy": "Sc 48%, O 46%"}, {"frequency_cm-1": 262, "symmetry": "Au", "relative_intensity": 49, "raman_active": false, "kinetic_energy": "O 75%, Sc 16%"}, {"frequency_cm-1": 264, "symmetry": "Ag", "relative_intensity": null, "raman_active": true, "kinetic_energy": "O 53%, Ti 24%, Sc 23%"}, {"frequency_cm-1": 267, "symmetry": "Ag", "relative_intensity": null, "raman_active": true, "kinetic_energy": "O 54%, Sc 30%, Ti 16%"}, {"frequency_cm-1": 267, "symmetry": "Au", "relative_intensity": 74, "raman_active": false, "kinetic_energy": "O 34%, Sc 34%, Ti 33%"}, {"frequency_cm-1": 272, "symmetry": "Au", "relative_intensity": 64, "raman_active": false, "kinetic_energy": "Sc 38%, O 37%, Ti 25%"}, {"frequency_cm-1": 277, "symmetry": "Ag", "relative_intensity": null, "raman_active": true, "kinetic_energy": "O 62%, Ti 19%, Sc 18%"}, {"frequency_cm-1": 279, "symmetry": "Ag", "relative_intensity": null, "raman_active": true, "kinetic_energy": "O 62%, Sc 21%, Ti 16%"}, {"frequency_cm-1": 284, "symmetry": "Au", "relative_intensity": 65, "raman_active": false, "kinetic_energy": "O 44%, Sc 33%, Ti 23%"}, {"frequency_cm-1": 296, "symmetry": "Ag", "relative_intensity": null, "raman_active": true, "kinetic_energy": "O 45%, Sc 35%, Ti 19%"}, {"frequency_cm-1": 303, "symmetry": "Au", "relative_intensity": 100, "raman_active": false, "kinetic_energy": "O 64%, Sc 20%, Ti 17%"}, {"frequency_cm-1": 303, "symmetry": "Ag", "relative_intensity": null, "raman_active": true, "kinetic_energy": "O 56%, Sc 26%, Ti 18%"}, {"frequency_cm-1": 308, "symmetry": "Au", "relative_intensity": 17, "raman_active": false, "kinetic_energy": "O 43%, Ti 30%, Sc 27%"}, {"frequency_cm-1": 315, "symmetry": "Ag", "relative_intensity": null, "raman_active": true, "kinetic_energy": "O 55%, Sc 23%, Ti 22%"}, {"frequency_cm-1": 326, "symmetry": "Ag", "relative_intensity": null, "raman_active": true, "kinetic_energy": "O 72%, Sc 19%"}, {"frequency_cm-1": 328, "symmetry": "Au", "relative_intensity": 57, "raman_active": false, "kinetic_energy": "O 64%, Sc 26%"}, {"frequency_cm-1": 331, "symmetry": "Au", "relative_intensity": 5, "raman_active": false, "kinetic_energy": "O 65%, Sc 26%"}, {"frequency_cm-1": 332, "symmetry": "Ag", "relative_intensity": null, "raman_active": true, "kinetic_energy": "O 61%, Sc 27%"}, {"frequency_cm-1": 335, "symmetry": "Ag", "relative_intensity": null, "raman_active": true, "kinetic_energy": "O 59%, Sc 26%, Ti 15%"}, {"frequency_cm-1": 339, "symmetry": "Au", "relative_intensity": 8, "raman_active": false, "kinetic_energy": "O 50%, Sc 32%, Ti 18%"}, {"frequency_cm-1": 345, "symmetry": "Au", "relative_intensity": 4, "raman_active": false, "kinetic_energy": "O 85%"}, {"frequency_cm-1": 353, "symmetry": "Au", "relative_intensity": 66, "raman_active": false, "kinetic_energy": "Sc 47%, O 44%"}, {"frequency_cm-1": 356, "symmetry": "Ag", "relative_intensity": null, "raman_active": true, "kinetic_energy": "O 81%"}, {"frequency_cm-1": 363, "symmetry": "Ag", "relative_intensity": null, "raman_active": true, "kinetic_energy": "O 66%, Ti 17%, Sc 17%"}, {"frequency_cm-1": 363, "symmetry": "Au", "relative_intensity": 8, "raman_active": false, "kinetic_energy": "O 88%"}, {"frequency_cm-1": 365, "symmetry": "Au", "relative_intensity": 89, "raman_active": false, "kinetic_energy": "O 66%, Sc 24%"}, {"frequency_cm-1": 368, "symmetry": "Ag", "relative_intensity": null, "raman_active": true, "kinetic_energy": "O 65%, Sc 18%, Ti 17%"}, {"frequency_cm-1": 373, "symmetry": "Ag", "relative_intensity": null, "raman_active": true, "kinetic_energy": "O 50%, Sc 28%, Ti 23%"}, {"frequency_cm-1": 375, "symmetry": "Au", "relative_intensity": 41, "raman_active": false, "kinetic_energy": "O 56%, Sc 29%"}, {"frequency_cm-1": 383, "symmetry": "Ag", "relative_intensity": null, "raman_active": true, "kinetic_energy": "O 67%, Sc 22%"}, {"frequency_cm-1": 386, "symmetry": "Au", "relative_intensity": 9, "raman_active": false, "kinetic_energy": "O 78%", "motion": "stretches Ti–O"}, {"frequency_cm-1": 389, "symmetry": "Ag", "relative_intensity": null, "raman_active": true, "kinetic_energy": "O 56%, Sc 35%"}, {"frequency_cm-1": 394, "symmetry": "Au", "relative_intensity": 10, "raman_active": false, "kinetic_energy": "O 49%, Sc 35%, Ti 17%"}, {"frequency_cm-1": 396, "symmetry": "Au", "relative_intensity": 53, "raman_active": false, "kinetic_energy": "O 80%, Sc 16%"}, {"frequency_cm-1": 403, "symmetry": "Ag", "relative_intensity": null, "raman_active": true, "kinetic_energy": "O 62%, Ti 29%"}, {"frequency_cm-1": 404, "symmetry": "Ag", "relative_intensity": null, "raman_active": true, "kinetic_energy": "O 69%, Sc 25%"}, {"frequency_cm-1": 411, "symmetry": "Au", "relative_intensity": 12, "raman_active": false, "kinetic_energy": "O 52%, Ti 24%, Sc 23%"}, {"frequency_cm-1": 420, "symmetry": "Au", "relative_intensity": 39, "raman_active": false, "kinetic_energy": "O 71%, Sc 17%"}, {"frequency_cm-1": 421, "symmetry": "Ag", "relative_intensity": null, "raman_active": true, "kinetic_energy": "O 64%, Sc 26%"}, {"frequency_cm-1": 427, "symmetry": "Ag", "relative_intensity": null, "raman_active": true, "kinetic_energy": "O 57%, Sc 24%, Ti 19%"}, {"frequency_cm-1": 431, "symmetry": "Au", "relative_intensity": 86, "raman_active": false, "kinetic_energy": "O 66%, Sc 22%"}, {"frequency_cm-1": 436, "symmetry": "Ag", "relative_intensity": null, "raman_active": true, "kinetic_energy": "O 67%, Ti 19%"}, {"frequency_cm-1": 437, "symmetry": "Au", "relative_intensity": 2, "raman_active": false, "kinetic_energy": "O 74%"}, {"frequency_cm-1": 441, "symmetry": "Au", "relative_intensity": 11, "raman_active": false, "kinetic_energy": "O 79%, Ti 17%"}, {"frequency_cm-1": 447, "symmetry": "Ag", "relative_intensity": null, "raman_active": true, "kinetic_energy": "O 81%"}, {"frequency_cm-1": 453, "symmetry": "Ag", "relative_intensity": null, "raman_active": true, "kinetic_energy": "O 79%, Ti 16%"}, {"frequency_cm-1": 456, "symmetry": "Au", "relative_intensity": 40, "raman_active": false, "kinetic_energy": "O 70%, Ti 16%"}, {"frequency_cm-1": 457, "symmetry": "Au", "relative_intensity": 77, "raman_active": false, "kinetic_energy": "O 66%, Ti 24%", "motion": "stretches Ti–O"}, {"frequency_cm-1": 466, "symmetry": "Au", "relative_intensity": 40, "raman_active": false, "kinetic_energy": "O 77%, Ti 16%"}, {"frequency_cm-1": 467, "symmetry": "Ag", "relative_intensity": null, "raman_active": true, "kinetic_energy": "O 93%"}, {"frequency_cm-1": 469, "symmetry": "Au", "relative_intensity": 47, "raman_active": false, "kinetic_energy": "O 71%, Ti 22%"}, {"frequency_cm-1": 478, "symmetry": "Ag", "relative_intensity": null, "raman_active": true, "kinetic_energy": "O 85%"}, {"frequency_cm-1": 487, "symmetry": "Au", "relative_intensity": 11, "raman_active": false, "kinetic_energy": "O 82%"}, {"frequency_cm-1": 492, "symmetry": "Ag", "relative_intensity": null, "raman_active": true, "kinetic_energy": "O 80%"}, {"frequency_cm-1": 500, "symmetry": "Au", "relative_intensity": 3, "raman_active": false, "kinetic_energy": "O 91%"}, {"frequency_cm-1": 513, "symmetry": "Ag", "relative_intensity": null, "raman_active": true, "kinetic_energy": "O 85%", "motion": "stretches Ti–O"}, {"frequency_cm-1": 516, "symmetry": "Ag", "relative_intensity": null, "raman_active": true, "kinetic_energy": "O 92%", "motion": "stretches Ti–O"}, {"frequency_cm-1": 517, "symmetry": "Au", "relative_intensity": 15, "raman_active": false, "kinetic_energy": "O 88%", "motion": "stretches Ti–O"}, {"frequency_cm-1": 525, "symmetry": "Ag", "relative_intensity": null, "raman_active": true, "kinetic_energy": "O 86%"}, {"frequency_cm-1": 534, "symmetry": "Ag", "relative_intensity": null, "raman_active": true, "kinetic_energy": "O 85%", "motion": "stretches Ti–O"}, {"frequency_cm-1": 538, "symmetry": "Ag", "relative_intensity": null, "raman_active": true, "kinetic_energy": "O 90%"}, {"frequency_cm-1": 542, "symmetry": "Au", "relative_intensity": 13, "raman_active": false, "kinetic_energy": "O 93%", "motion": "stretches Ti–O"}, {"frequency_cm-1": 548, "symmetry": "Au", "relative_intensity": 13, "raman_active": false, "kinetic_energy": "O 94%", "motion": "stretches Ti–O"}, {"frequency_cm-1": 549, "symmetry": "Ag", "relative_intensity": null, "raman_active": true, "kinetic_energy": "O 93%", "motion": "stretches Ti–O"}, {"frequency_cm-1": 550, "symmetry": "Au", "relative_intensity": 2, "raman_active": false, "kinetic_energy": "O 97%", "motion": "stretches Ti–O"}, {"frequency_cm-1": 559, "symmetry": "Ag", "relative_intensity": null, "raman_active": true, "kinetic_energy": "O 80%"}, {"frequency_cm-1": 567, "symmetry": "Ag", "relative_intensity": null, "raman_active": true, "kinetic_energy": "O 94%", "motion": "stretches Ti–O"}, {"frequency_cm-1": 576, "symmetry": "Au", "relative_intensity": 4, "raman_active": false, "kinetic_energy": "O 87%"}, {"frequency_cm-1": 579, "symmetry": "Ag", "relative_intensity": null, "raman_active": true, "kinetic_energy": "O 94%", "motion": "stretches Ti–O"}, {"frequency_cm-1": 593, "symmetry": "Ag", "relative_intensity": null, "raman_active": true, "kinetic_energy": "O 93%", "motion": "stretches Ti–O"}, {"frequency_cm-1": 600, "symmetry": "Au", "relative_intensity": 9, "raman_active": false, "kinetic_energy": "O 96%"}, {"frequency_cm-1": 608, "symmetry": "Au", "relative_intensity": 4, "raman_active": false, "kinetic_energy": "O 95%", "motion": "stretches Ti–O"}, {"frequency_cm-1": 628, "symmetry": "Au", "relative_intensity": 13, "raman_active": false, "kinetic_energy": "O 92%"}, {"frequency_cm-1": 630, "symmetry": "Ag", "relative_intensity": null, "raman_active": true, "kinetic_energy": "O 91%"}, {"frequency_cm-1": 650, "symmetry": "Au", "relative_intensity": 9, "raman_active": false, "kinetic_energy": "O 94%", "motion": "stretches Ti–O"}, {"frequency_cm-1": 669, "symmetry": "Au", "relative_intensity": 13, "raman_active": false, "kinetic_energy": "O 93%", "motion": "stretches Ti–O"}, {"frequency_cm-1": 683, "symmetry": "Au", "relative_intensity": 11, "raman_active": false, "kinetic_energy": "O 96%", "motion": "stretches Ti–O"}, {"frequency_cm-1": 689, "symmetry": "Ag", "relative_intensity": null, "raman_active": true, "kinetic_energy": "O 95%"}, {"frequency_cm-1": 702, "symmetry": "Ag", "relative_intensity": null, "raman_active": true, "kinetic_energy": "O 92%"}, {"frequency_cm-1": 714, "symmetry": "Au", "relative_intensity": 4, "raman_active": false, "kinetic_energy": "O 89%", "motion": "stretches Ti–O"}, {"frequency_cm-1": 717, "symmetry": "Ag", "relative_intensity": null, "raman_active": true, "kinetic_energy": "O 88%", "motion": "stretches Ti–O"}, {"frequency_cm-1": 749, "symmetry": "Ag", "relative_intensity": null, "raman_active": true, "kinetic_energy": "O 91%", "motion": "stretches Ti–O"}, {"frequency_cm-1": 776, "symmetry": "Ag", "relative_intensity": null, "raman_active": true, "kinetic_energy": "O 91%", "motion": "stretches Ti–O"}, {"frequency_cm-1": 781, "symmetry": "Au", "relative_intensity": 8, "raman_active": false, "kinetic_energy": "O 89%", "motion": "stretches Ti–O"}]}, "ground_state": {"method": "r²SCAN", "program": "dft", "energy_above_hull_meV_per_atom": 11, "magnetic_order": "none"}, "notes_on_the_results": {"notes": ["The second strongest line, at 365 cm⁻¹, is 89% as strong as the strongest, so a small error could make them change places.", "The Born charges, as means over directions and each element's atoms, are 3.99 for Sc, 5.40 for Ti and −2.68 for O. A line's dipole needn't follow from the mean Born charges, since their principal values run from 3.12 to 4.82 for Sc, from 4.39 to 6.78 for Ti and from −4.48 to −1.49 for O."]}, "run_times": {"this_property": ["r²SCAN DFPT Γ-point phonons, permittivity and Born charges with their ground state (38 atoms, 24 k-points, further k-points of its own for the field's response): 7 s on one H100 GPU."]}}